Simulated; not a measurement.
{"formula": "Bi2MoO6", "space_group": "Cmce", "property": "electric field gradients and quadrupole couplings", "method": {"name": "r²SCAN", "program": "dft", "known_error": "In our tests on 74 crystals, 83 quadrupole couplings of various elements lay typically 10% from the measured ones, and within 25% four times in five, though small ones can be far off."}, "notes": ["The gradients are for atoms at rest. Vzz is the tensor's principal value of largest size. A coupling is the size of eQVzz/h, for the isotope's tabulated quadrupole moment Q (Stone, IAEA, INDC(NDS)-0833, 2021, and for Bi arXiv:2503.19488). A site's number counts its element's sites in the structure's order. The gradients are calculated with harder PAW data than usual, which can change the gradients at elements other than Bi by about a tenth.", "Spin–orbit coupling is left out, which can move the gradients at and beside Bi. In our tests it moved some heavy elements' by next to nothing, and Bi's in Bi₂Se₃ by over half.", "The remaining notes are on the crystal's structure and ground state.", "A real form can lie above another if it is made at high pressure or temperature. DFT can also misrank two forms, as r²SCAN puts rutile above anatase, and hcp Co above bcc.", "The ground state's two gaps alone don't show whether spin–orbit coupling has inverted the bands."], "caution": "Some of these results are doubtful; see the notes after them.", "values": {"sites": {"Bi": {"Vzz_1e21_V_per_m2": -34.7, "asymmetry": 0.15, "Vzz_axis": "at 38° to its shortest bond (to O)", "isotope": "209Bi", "quadrupole_coupling_size_MHz": 354, "highest_NQR_line_MHz": 58.9}, "Mo": {"Vzz_1e21_V_per_m2": -14.6, "asymmetry": 0.16, "isotope": "95Mo", "quadrupole_coupling_size_MHz": 7.75, "highest_NQR_line_MHz": 2.31}, "O1": {"Vzz_1e21_V_per_m2": -2.79, "asymmetry": 0.4, "isotope": "17O", "quadrupole_coupling_size_MHz": 1.73, "highest_NQR_line_MHz": 0.504}, "O2": {"Vzz_1e21_V_per_m2": -3.38, "asymmetry": 0.82, "isotope": "17O", "quadrupole_coupling_size_MHz": 2.09, "highest_NQR_line_MHz": 0.57}, "O3": {"Vzz_1e21_V_per_m2": -2.88, "asymmetry": 0.19, "isotope": "17O", "quadrupole_coupling_size_MHz": 1.78, "highest_NQR_line_MHz": 0.53}}}, "structure": {"cell": {"a": 5.374, "b": 16.633, "c": 5.387}, "sites": [["Bi", "8f", 0, 0.1726, 0.4769], ["Mo", "4a", 0, 0, 0], ["O", "8e", 0.25, 0.2499, 0.25], ["O", "8e", 0.25, 0.4813, 0.25], ["O", "8f", 0, 0.1099, 0.0767]], "relaxed_in": "r²SCAN", "starting_structure": "a calculated one from the Materials Project"}, "ground_state": {"method": "r²SCAN", "program": "dft", "energy_above_hull_meV_per_atom": 59, "magnetic_order": "none"}, "notes_on_the_results": {"notes": ["By Löwdin's projections, Bi's p orbital along the axis of Vzz holds 0.60 electrons, and the two across it 0.51 each on average. These counts move charge from anions to cations, so they compare only between sites with like neighbours, and to about 0.03 electron. So small an imbalance says little about the gradient.", "Where the asymmetry is near 1, Vzz's sign and axis say little.", "The remaining notes are on the crystal's structure and ground state.", "The crystal lies 59 meV per atom above another structure of this formula, a measured one (COD 9011351) in space group Pca2_1.", "In r²SCAN, a gap as narrow as this crystal's is often half the real one, or less."]}, "run_times": {"this_property": ["r²SCAN single point with electric field gradients (18 atoms, 200 k-points, 800 eV cutoff): 31 s on 4 vCPUs (AMD EPYC).", "r²SCAN single point (18 atoms, 200 k-points): 24 s on 4 vCPUs (AMD EPYC).", "Together these used 3.7 vCPU-minutes."]}}